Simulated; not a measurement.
{"formula": "Sc2ZrN2", "space_group": "R-3m", "property": "orbital make-up of the electronic states", "method": {"name": "r²SCAN, with Löwdin's projections of the states", "program": "our DFT code", "known_error": "In our tests on 61 crystals, our DFT code and VASP agreed within 0.05 eV on a centre and 1 point on a share nine times in ten, but another choice of orbitals often changes a share by 10 to 60% of itself, and typically moves a centre by 0.1 eV, or by 0.3 for an early metal's d and 0.7 for a metal's p."}, "notes": ["Our DFT code projects the states on free atoms' orbitals, made orthogonal by Löwdin's method, and our own script averages over energy, so counts and shares are approximate.", "A shell's centre is the mean energy of the middle 80% of its filled states, over all its element's atoms, and its marks are the means around their 10% and 90% points. Its count includes its share of the bonds, so a formally empty shell has one too.", "What a shell has below the lowest energy that is counted, as in the 2s bands of N, O and F, is left out, so its count can be short.", "Energies are from the Fermi level, and states are counted down to −12 eV. A shell may have gaps between its marks, so its centre is a mean and needn't be a level. Weight in a distant band can pull a mark far out, and the centre too.", "Densities of states are of both spins, and are converged to about 5%, except beside narrow peaks and in dips. Those at the Fermi level are averaged over about 0.1 eV, so beside a steep edge they take in its tail.", "The rest of the states lies in shells that aren't named, such as most elements' outer s, or in no orbital, as between the atoms. Most metals' empty p shells aren't projected on, so their neighbours' counts and shares take in part of that weight.", "The d shell of Sc is wide enough to take in part of the neighbours' states, so its weight in the filled states and at the Fermi level can be too high."], "caution": "The crystal's structure or ground state is in some doubt; see the notes after the results.", "structure": {"cell": {"a": 3.234, "c": 23.942}, "sites": [["Sc", "6c", 0, 0, 0.2282], ["Zr", "3a", 0, 0, 0], ["N", "6c", 0, 0, 0.3898]], "relaxed_in": "r²SCAN", "starting_structure": "a calculated one from the Alexandria database"}, "values": {"filled_shells": {"Sc 3d": {"electrons_per_atom": 1.7, "centre_eV": -2.57, "lower_mark_eV": -5.5, "upper_mark_eV": -0.5}, "Zr 4d": {"electrons_per_atom": 2.5, "centre_eV": -3.91, "lower_mark_eV": -6.2, "upper_mark_eV": -0.7}, "N 2p": {"electrons_per_atom": 4.2, "centre_eV": -4.92, "lower_mark_eV": -6.1, "upper_mark_eV": -3.9}}, "states_at_the_fermi_level_per_eV_per_atom": 0.23, "mean_states_per_eV_per_atom_in_ranges_from_the_fermi_level": {"−1.5 to 0 eV": 0.34, "−0.3 to 0 eV": 0.14, "0 to 0.3 eV": 0.64, "0 to 1.5 eV": 0.56}, "shares_at_the_fermi_level_percent": {"Sc 3d": 58, "Zr 4d": 28, "N 2p": 7, "the rest": 6}, "states_at_the_fermi_level_per_eV_per_atom_of_its_element": {"Sc 3d": 0.34, "Zr 4d": 0.33, "N 2p": 0.041}}, "ground_state": {"method": "r²SCAN", "program": "our DFT code", "energy_above_hull_meV_per_atom": 65, "magnetic_order": "antiferromagnetic"}, "notes_on_the_results": {"notes": ["Within 1.5 eV of the Fermi level the density of states, per eV and atom and averaged over about 0.1 eV, is highest (1.04) at +0.30 eV. It stays above half of that from +0.12 to +0.47 eV. Within 1.5 eV of the Fermi level it is lowest (0.12) at −0.20 eV.", "The remaining notes are on the crystal's structure and ground state.", "Only some starts reach its moments, and DFT often gives such a metal moments that the real one lacks, so this one's may not be real."]}, "run_times": {"this_property": ["Our DFT code, r²SCAN single point with density of states (5 atoms, 13×13×13 k-mesh, 24×24×24 k-mesh for the density of states, spin-polarised): 73 s on 16 vCPUs (AMD EPYC)."]}}